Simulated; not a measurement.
{"formula": "Sb2O3", "space_group": "Pccn", "property": "point defect", "of": {"defect": "F on O's site", "site": ["O", "4c", 0.25, 0.25, 0.0247]}, "method": {"name": "DD-RSH-CAM supercell at one k-point, with the atoms held where r²SCAN left them after a search in PBEsol, and corrected for its size", "program": "VASP 6.6.1, with our DFT code for the band gap and the permittivities, and pydefect 0.10.1 for the correction", "known_error": "Seventeen donors' levels were 0.19 eV from measured ones on average, but the six deeper than 0.1 eV were 0.4 off and the worst 1.7."}, "notes": ["VASP then ran DD-RSH-CAM on four of the defect's structures and on the perfect cell, with the atoms held. Those are the states that were stable in r²SCAN or might become so, and the hybrid hasn't tested any other charge. The valence-band top is the perfect cell's highest level, moved by r²SCAN's step from its k-point to the true top, and the gap of 3.9 eV is DD-RSH-CAM's by our DFT code. These values leave out spin–orbit coupling, which hardly changes the ground state's gap. DD-RSH-CAM's share of exact exchange falls from 100% at short range to 21% at long range, which is the inverse of the crystal's electronic permittivity, and is half way between at 0.4 Å.", "In our tests on nine oxides of Zn, Cd or main-group metals, DD-RSH-CAM's gap was always wider than the measured one, by 0.7 eV on average. So this gap may be too wide, and levels may lie nearer one edge or both than is given.", "The remaining notes are on the crystal's structure and ground state.", "The gap in r²SCAN is typically 20 to 30% too narrow, by our tests."], "caution": "Some of these results are doubtful; see the notes after them.", "structure": {"cell": {"a": 5.029, "b": 12.519, "c": 5.438}, "sites": [["Sb", "8e", 0.0465, 0.1274, 0.1786], ["O", "4c", 0.25, 0.25, 0.0247], ["O", "8e", 0.152, 0.0592, 0.8567]], "relaxed_in": "r²SCAN", "starting_structure": "a measured one from the Crystallography Open Database"}, "values": {"host_band_gap_eV": 3.85, "stable_charges": [1, -1], "transition_levels": [{"charges": "+1/-1", "above_valence_band_eV": 3.05, "below_conduction_band_eV": 0.8}]}, "ground_state": {"method": "r²SCAN", "program": "our DFT code", "energy_above_hull_meV_per_atom": 0, "magnetic_order": "none"}, "notes_on_the_results": {"notes": ["Charges from +1 to −1 were calculated, in a supercell of 80 atoms whose images lie 10.9 Å apart. There, at one mean-value k-point, away from Γ, VASP relaxed twelve defect structures with PBEsol, and then, with r²SCAN, the best at each charge that the defect held. A relaxation stops, often at its first step in the second functional, once it is predicted to gain under 4 meV more in the first or 8 meV in the second, and that gain is counted. One that runs out of steps may have up to 50 meV left. The size correction (after Kumagai and Oba) uses a static permittivity taken as 13 to over 200 by axis. In our DFT code's perturbation theory with r²SCAN a polar vibration is too near zero in frequency to fix the permittivity, and that vibration is taken as real and very soft. Of two sites it is on the one that is lowest at a charge of +1, by 0.33 eV in PBEsol. Its other charges were started only there, and on another site its levels may differ.", "As the Fermi level rises through the gap, the defect's charge goes from +1 to −1. (+1/−1) lies 3.05 eV above the valence-band top and 0.80 eV below the conduction-band bottom. It takes more than one electron at once (negative U), and there the charge 0 lies 0.80 eV higher by a hydrogen-like estimate.", "Counting from the valence-band top, the study from r²SCAN's energies, in HSE06's gap of 3.2 eV, has (+1/−1) at 2.53 eV. That puts (+1/−1) 0.66 eV below HSE06's conduction-band bottom.", "At a charge of +1, it has 3 Sb at 2.26 to 2.75 Å and 4 O at 2.63 to 2.74 Å, where O had 3 Sb at 2.03 to 2.64 Å and 4 O at 2.60 to 2.72 Å. At a charge of −1, it has 3 Sb at 2.23 to 2.68 Å, where O had 2 Sb at 2.03 Å (of which 1 Sb is now 3.23 Å away), and lies 2.4 Å off the site.", "At a charge of −1, DD-RSH-CAM leaves a force of 1.0 eV/Å, net of any in the perfect cell, on an atom, so that state might gain up to some tenths of an eV by relaxing.", "At a charge of −1 it has moved so far that it is really an interstitial beside a vacancy. Only the nearest neighbours are listed, so longer bonds may be left out.", "Another form of this crystal is 2 meV per atom lower, so this one may be unstable to a distortion that this supercell can't hold."]}, "run_times": {"this_property": ["Our DFT code, r²SCAN DFPT permittivity and Born charges with their ground state (20 atoms, 48 k-points, further k-points of its own for the field's response): 29 s on 16 vCPUs (AMD EPYC).", "Our DFT code, RPA@r²SCAN dielectric matrix at one q-point with its ground state (20 atoms, 4 k-points, 1,428 empty bands, 150 eV screening cutoff): 82 s on 16 vCPUs (AMD EPYC).", "Our DFT code, DD-RSH-CAM single point (20 atoms, 36 k-points): 1.9 min on 16 vCPUs (AMD EPYC).", "Our DFT code, r²SCAN single point, 2 runs (20 atoms): 15 s (36 k-points) and 28 s (120 k-points) on 4 vCPUs (AMD EPYC).", "Our DFT code, HSE06 single point (20 atoms, 36 k-points): 77 s on 16 vCPUs (AMD EPYC).", "Our DFT code, r²SCAN single point with band energies (20 atoms, 64 k-points, bands at 4 k-points): 23 s on 4 vCPUs (AMD EPYC).", "Our DFT code, r²SCAN DFPT Γ-point phonons, permittivity and Born charges with their ground state (20 atoms, 48 k-points, further k-points of its own for the field's response): 67 s on 16 vCPUs (AMD EPYC).", "Our DFT code, r²SCAN DFPT Γ-point phonons with their ground state (20 atoms, 160 k-points): 1.9 min on 16 vCPUs (AMD EPYC).", "pydefect, finite-size charge corrections, 17 runs: 2 to 4 s each on 4 vCPUs, summing to 55 s.", "Its runs, timed or not, include those on the perfect crystal, and the semilocal search for the defect's structures."]}}